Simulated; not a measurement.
{"formula": "RbK2CeCl6", "space_group": "P2_1/c", "property": "magnetic ground state among collinear orders", "method": {"name": "r²SCAN+U (U = 1 eV on Ce)", "program": "dft", "known_error": "On oxides and halides of Ce and uranium we have tested it on only two measured magnets, which are too few to give its error."}, "notes": ["The moments are spins alone, and a site's is that within a sphere whose radius is about 0.4 of its atom's shortest bond.", "The electrons with a U may settle in several states, and this is the lowest that a search found in this cell. The moment on Ce is the spin alone, without the orbital moment, which opposes the spin and is usually larger.", "In our tests on UO₂, CeO₂ and CeF₃, the gap in r²SCAN+U was about 1 to 3 eV too narrow (against the measured gaps in Chen and Kaltsoyannis, J. Phys. Chem. C 126, 11426, 2022; Lukens et al., Chemical Science, 2023; and Itoh et al., Journal of Luminescence, 2009)."], "caution": "Some of these results are doubtful; see the notes after them.", "values": {"magnetic_order": "ferromagnetic", "kind_of_order_is_decided_in_this_method": false, "net_moment_μB_per_formula_unit": 1.0, "magnetisation_T": 0.034, "site_moments_μB": {"Ce": 0.99}, "list_of_orders": [{"order": "spins opposed in none of the Ce–Ce pairs at 7.58 Å and half at 7.67 Å", "energy_meV_per_magnetic_atom": -1.0}, {"order": "spins opposed in all of the Ce–Ce pairs at 7.58 Å and none at 7.67 Å", "energy_meV_per_magnetic_atom": -1.0}, {"order": "spins opposed in all of the Ce–Ce pairs at 7.58 Å and all at 7.67 Å", "energy_meV_per_magnetic_atom": -1.0}, {"order": "spins opposed in all of the Ce–Ce pairs at 7.58 Å and half at 7.67 Å", "energy_meV_per_magnetic_atom": -1.0}, {"order": "parallel spins", "energy_meV_per_magnetic_atom": 0}]}, "structure": {"cell": {"a": 7.584, "b": 8.233, "c": 12.934, "beta": 122.66}, "sites": [["Rb", "2a", 0, 0, 0], ["K", "4e", 0.2051, 0.0682, 0.7289], ["Ce", "2d", 0.5, 0, 0.5], ["Cl", "4e", 0.151, 0.1671, 0.4542], ["Cl", "4e", 0.2412, 0.7278, 0.4021], ["Cl", "4e", 0.415, 0.0883, 0.2707]], "relaxed_in": "r²SCAN+U (U = 1 eV on Ce)", "starting_structure": "a calculated one from the Alexandria database"}, "ground_state": {"method": "r²SCAN+U", "program": "dft", "energy_above_hull_meV_per_atom": 34}, "notes_on_the_results": {"notes": ["By their coarse meshes of k-points, the list's energies can be several meV off.", "The magnetic order is undecided, since the lowest states are too close to rank with confidence. One of them has opposed spins and no net moment, and the values are for another. The spins lie 7.6 Å or more apart and hardly couple, so they would be paramagnetic at all but the lowest temperatures.", "This is the lowest state found from seven collinear starts. The list's distances and energies, per Ce, are from rougher runs with fewer k-points, on the structure relaxed from parallel spins. With the full k-points, and relaxed only where that promised a gain, the best other state lies within 0.1 meV per Ce of it. The list leaves out further states, from −0.6 up."]}}